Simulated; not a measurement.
{"formula": "Nd2CuO4", "space_group": "I4/mmm", "property": "the optical frequencies, with the atoms that move in each", "method": {"name": "lattice dynamics at Γ, starting from the crystal as relaxed in vdW-DF-cx", "program": "VASP 6.6.1", "run_in": "vdW-DF-cx", "as_run": ["VASP calculated the vibrations at Γ from displacements in vdW-DF-cx, for the relaxed crystal."], "in_general": "The harmonic frequencies at the zone centre of the primitive cell are calculated in the ground state's own method and magnetic order, for a metal or an insulator. They leave out the longitudinal shift, anharmonicity and the rest of the zone, so they can't show that a crystal is stable. Against 15 or more crystals' measurements, r²SCAN's and HSE06's highest frequency was typically 2 or 3% off, more if soft. Our DFT code gives the force constants, or VASP the forces on displaced atoms, from which our own scripts take them. The scripts impose the crystal's symmetry and the acoustic sum rule, and find the modes.", "caveats": ["Our PAW files hold the 4f electrons of Nd in the core, as those of a trivalent ion, so its 4f moments and levels are left out unless a method treats that shell by name."]}, "notes": ["VASP calculated the vibrations at Γ from displacements in vdW-DF-cx, for the relaxed crystal."], "structure": {"cell": {"a": 3.937, "c": 12.173}, "sites": [["Nd", "4e", 0, 0, 0.3512], ["Cu", "2a", 0, 0, 0], ["O", "4c", 0, 0.5, 0], ["O", "4d", 0, 0.5, 0.25]], "relaxed_in": "vdW-DF-cx", "starting_structure": "a measured one from the Crystallography Open Database"}, "values": {"lowest_optical_vibration_at_Γ_in_cm⁻¹": 121, "highest_vibration_at_Γ_without_the_longitudinal_shift_in_cm⁻¹": 511}, "notes_on_the_results": {"notes": ["Optical vibrations at Γ in cm⁻¹, each with the element that has the largest share of its kinetic energy: 121 (81% Cu), 123 (×2, 54% Cu), 123 (×2, 99% Nd), 227 (100% Nd), 258 (87% O), 264 (100% O), 272 (×2, 83% O), 351 (100% O), 366 (×2, 90% O), 493 (×2, 88% O), 500 (97% O), 511 (×2, 99% O).", "Each element's frequency in cm⁻¹, if one of its atoms moved in every primitive cell, all in step, with the other atoms held, as a root mean square over sites and directions: Nd 149, Cu 200 and O 388. That leaves out the forces between an atom and its own copies, the nearest 3.9 Å away, so an atom that moved alone could be far faster. The root mean square of all the frequencies at Γ, with the three acoustic ones as zero, is 313 cm⁻¹."]}, "run_times": {"this_calculation": ["VASP, vdW-DF-cx forces in one displaced cell for Γ phonons, 9 runs (7 atoms, 972 k-points): 86 s to 3.8 min each on 16 vCPUs, summing to 22 min."]}}